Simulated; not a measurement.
{"formula": "RbCoSbF6", "space_group": "P3", "property": "orbital make-up of the electronic states", "method": {"name": "r²SCAN+U (U = 2.3 eV on Co), with Löwdin's projections of the states", "program": "our DFT code", "known_error": "In our tests on eleven compounds of Cr to Ni, VASP's U, which acts on other orbitals than our DFT code's, gave the d states 1 to 9 points more of the valence edge, in one made the lowest empty state another band's, and moved the d states' centre up by up to 0.4 eV and the anion's p down by up to 0.6 in the five where those were compared, while another choice of orbitals often changes a share by 10 to 60% of itself."}, "notes": ["Our DFT code projects the states on free atoms' orbitals, made orthogonal by Löwdin's method, and our own script averages over energy, so counts and shares are approximate.", "A shell's centre is the mean energy of the middle 80% of its filled states, over all its element's atoms, and its marks are the means around their 10% and 90% points. Its count includes its share of the bonds, so a formally empty shell has one too.", "What a shell has below the lowest energy that is counted, as in the 2s bands of N, O and F, is left out, so its count can be short.", "Energies are from the valence-band top, and states are counted down to −12 eV, or −17 for Rb 4p and Sb 5s. A shell may have gaps between its marks, so its centre is a mean and needn't be a level. Weight in a distant band can pull a mark far out, and the centre too.", "The U lowers the filled states of the shell that it acts on and raises the empty ones, so these figures depend on its size.", "The shares of the highest filled and the lowest empty state are means over any states that are degenerate with them. Those within 0.3 eV can differ, since a flatter band nearby can outweigh that state.", "The rest of the states lies in shells that aren't named, such as most elements' outer s, or in no orbital, as between the atoms. Most metals' empty p shells aren't projected on, so their neighbours' counts and shares take in part of that weight.", "These states are calculated without spin–orbit coupling, which would split Rb 4p and Sb 5p.", "The remaining notes are on the crystal's structure and ground state.", "In our tests on five chlorides and bromides, the gap in r²SCAN with a U was up to 1.5 eV too narrow. We have tested no fluoride, whose gap may be several eV too narrow.", "r²SCAN+U can choose the wrong magnetic order, or give one to a crystal that really has none."], "caution": "The crystal's structure or ground state is in some doubt; see the notes after the results.", "structure": {"cell": {"a": 5.767, "c": 5.347}, "sites": [["Rb", "1a", 0, 0, 0], ["Co", "1b", "1/3", "2/3", 0.4304], ["Sb", "1c", "2/3", "1/3", 0.499], ["F", "3d", 0.0619, 0.3383, 0.6051], ["F", "3d", 0.443, 0.4072, 0.2432]], "relaxed_in": "r²SCAN+U (U = 2.3 eV on Co)", "starting_structure": "a calculated one from the Alexandria database"}, "values": {"filled_shells": {"Rb 4p": {"electrons_per_atom": 6.0, "centre_eV": -8.62, "lower_mark_eV": -8.8, "upper_mark_eV": -8.1}, "Co 3d": {"electrons_per_atom": 7.1, "centre_eV": -2.38, "lower_mark_eV": -5.4, "upper_mark_eV": -0.3}, "Sb 5s": {"electrons_per_atom": 1.7, "centre_eV": -5.9, "lower_mark_eV": -9.1, "upper_mark_eV": -0.5}, "Sb 5p": {"electrons_per_atom": 1.1, "centre_eV": -4.75, "lower_mark_eV": -5.8, "upper_mark_eV": -1.1}, "F 2p": {"electrons_per_atom": 5.7, "centre_eV": -3.9, "lower_mark_eV": -5.8, "upper_mark_eV": -2.1}}, "shares_within_0.3_eV_of_the_valence_band_top_percent": {"Co 3d": 56, "F 2p": 30, "Sb 5s": 9, "Sb 5p": 3, "the rest": 1}, "shares_within_0.3_eV_of_the_conduction_band_bottom_percent": {"Co 3d": 91, "Sb 5p": 3, "F 2p": 2, "the rest": 4}, "shares_of_the_highest_filled_state_percent": {"Co 3d": 51, "F 2p": 34, "Sb 5s": 11, "Sb 5p": 3, "the rest": 1}, "shares_of_the_lowest_empty_state_percent": {"Co 3d": 83, "Sb 5p": 7, "F 2p": 1, "the rest": 8}, "other_spins_edge_below_the_valence_band_top_eV": 0.39, "other_spins_edge_above_the_conduction_band_bottom_eV": 0.87, "top_and_bottom_have_opposite_spins": false}, "ground_state": {"method": "r²SCAN+U", "program": "our DFT code", "energy_above_hull_meV_per_atom": 87, "magnetic_order": "ferromagnetic", "kind_of_order_is_decided_in_this_method": false}, "notes_on_the_results": {"notes": ["The highest energy at which Rb 4p holds most of the states is −8.41 eV, and the next band begins 2.35 eV above that.", "The remaining notes are on the crystal's structure and ground state.", "The magnetic order is undecided, since the lowest states are too close to rank with confidence.", "The gap depends on the order: in r²SCAN+U and on the same k-points, another state, with opposed spins and no net moment, has a gap that is 0.13 eV wider.", "The electrons with a U may settle in several states, and this is the lowest that a search found in this cell."]}, "run_times": {"this_property": ["Our DFT code, r²SCAN+U single point with density of states (9 atoms, 5×5×5 k-mesh, 11×11×11 k-mesh for the density of states, spin-polarised): 50 s on 16 vCPUs (Intel Xeon)."]}}